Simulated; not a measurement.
{"formula": "Ca3LaTi4O12", "space_group": "Pm", "property": "band gap", "method": {"name": "HSE06, without phonons or spin–orbit coupling", "program": "dft", "known_error": "In our tests HSE06 and r²SCAN disagreed on which magnets are half-metals, as on Co₂MnSi and Co₂FeSi, and we have no test of one spin's gap against measurement."}, "notes": ["Those differ slightly, which adds to the error of any difference between the runs, and can by itself fail a check.", "HSE06 exaggerates a metal's splitting of the spins, and can make a half-metal of one that really has no such gap, or no moments.", "The calculation keeps the crystal's symmetry, so it could miss a gap that needs orbitals or charges to order, or atoms to pair.", "The remaining notes are on the crystal's structure and ground state.", "r²SCAN+U can choose the wrong magnetic order, or give one to a crystal that really has none."], "caution": "The crystal's structure or ground state is in some doubt; see the notes after the results.", "values": {"band_gap_eV": 0.0, "gap_of_one_spin_eV": 4.43, "sizes_of_the_largest_moments_within_atomic_spheres_μB": {"Ti": 0.19}}, "structure": {"cell": {"a": 5.431, "b": 7.724, "c": 5.487, "beta": 90.09}, "sites": [["Ca", "1a", 0, 0, 0], ["Ca", "1a", 0.4853, 0, 0.506], ["Ca", "1b", 0.5007, 0.5, 0.5826], ["La", "1b", 0.9872, 0.5, 0.075], ["Ti", "2c", 0.4924, 0.2445, 0.0434], ["Ti", "2c", 0.9931, 0.2453, 0.5428], ["O", "1a", 0.5694, 0, 0.07], ["O", "1a", 0.916, 0, 0.5564], ["O", "1b", 0.068, 0.5, 0.5374], ["O", "1b", 0.429, 0.5, 0.0208], ["O", "2c", 0.2004, 0.213, 0.2517], ["O", "2c", 0.2804, 0.2083, 0.7567], ["O", "2c", 0.7036, 0.293, 0.3311], ["O", "2c", 0.7805, 0.2818, 0.8309]], "relaxed_in": "r²SCAN+U (U = 1.4 eV on Ti)", "starting_structure": "a guess, made by putting other elements into another crystal's structure, and relaxing or resizing it with learned potentials"}, "ground_state": {"method": "r²SCAN+U", "program": "dft", "energy_above_hull_meV_per_atom": 0, "band_gap_eV": 0.0, "magnetic_order": "ferromagnetic"}, "notes_on_the_results": {"notes": ["It is a half-metal in HSE06: the minority spin has a gap of 4.43 eV, with the Fermi level about 4.3 eV above the gap's lower edge.", "In r²SCAN+U it is a half-metal too.", "The remaining notes are on the crystal's structure and ground state.", "The ground state's Fermi level lies about 0.6 eV above a gap of about 2.8 eV, with 1 electron between them for every 20 atoms.", "The crystal comes out as a metal with its U, which suits insulators: a U favours moments, and an order of charges or orbitals that would open a gap can be missed."]}, "run_times": {"this_property": ["HSE06 single point with band energies, 2 runs (20 atoms, 64 k-points, bands at 2 k-points, spin-polarised): 7.6 to 34 min each on 16 vCPUs (AMD EPYC).", "PBEsol+U single point (20 atoms, 12 k-points, spin-polarised): 78 s on 4 vCPUs (AMD EPYC).", "PBEsol+U search for the lowest filling of the orbitals (20 atoms, 12 k-points, spin-polarised, light settings): 3.8 min on 4 vCPUs (AMD EPYC).", "PBEsol+U single point (20 atoms, 12 k-points, spin-polarised): 15 s on 4 vCPUs (AMD EPYC).", "Together these used 11 vCPU-hours."]}}